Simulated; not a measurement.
{"formula": "MgV5O12", "space_group": "P1", "property": "lattice thermal conductivity", "of": {"temperature_K": 300}, "method": {"name": "the phonons' Boltzmann equation with three-phonon, four-phonon and isotope scattering but none by spins, and wave-like tunnelling between branches, on forces from r²SCAN+U", "program": "The DFT code, phono3py 4.13 and FourPhonon 1.3, with our own scripts for the force constants", "known_error": "In our test of r²SCAN near 300 K on 44 crystals that are bonded in three dimensions, it lay typically 13% above single crystals' measured values and 50% above polycrystals', and one in ten was off by a factor of 2. None of those was a metal or a magnet, or held hydrogen."}, "notes": ["The crystal is taken as perfectly ordered, and any mixing of its elements on one kind of site, as in a solid solution, would usually lower the conductivity, and greatly if their masses differ widely.", "The conductivity is a mean over directions, for the perfect lattice as it is at 0 K, whether or not that survives to this temperature.", "The force constants were fitted to the forces in 292 randomly displaced supercells, with Born charges found by perturbation theory with PBEsol+U, on the crystal as relaxed in that, with a U of 2.4 eV on V.", "The forces are those of the ferromagnetic state that was calculated, at 0 K. Heat that the spins carry is left out, and so is their scattering of phonons. That scattering would lower the lattice's part, above all where the spins are disordered. In our test at 300 K, MnF₂, MnO and MnTe, and NiO and Fe₂O₃ with a U, came out at 0.7 to 1.4 times their measured conductivities, but Cr₂O₃ at 3.4 times.", "The strongest bonds set the cubic forces' share, which says little of a loosely held atom.", "The carriers' medians are weighted by the heat that each mode carries, and that of the free path needn't be the product of the other two. These medians follow whichever modes still carry the heat, so more scattering can raise them.", "Branches are counted from the lowest at each wavevector.", "The phonons' mesh has 441 wavevectors, and a listed mode's share of the heat is that of all its equivalent wavevectors together. The modes nearest Γ also stand for the longer waves that the mesh misses, so their shares, and those of the lowest frequencies, depend on the mesh. The four-phonon rates are sampled at random, so the lifetime and share of a mode that is scattered mostly that way can be far off.", "Tunnelling between branches is in the conductivity, and is left out of the shares of the heat and of the medians.", "An element's sites are numbered in the order in which the structure lists them.", "The heat capacity and the diffusivity too are the vibrations' alone.", "Wavevectors q are in the reciprocal axes of the conventional cell.", "The remaining notes are on the crystal's structure and ground state.", "In our tests on oxides, the gap in r²SCAN with a U missed measured ones by 0.5 eV on average, and was about as often too wide as too narrow.", "r²SCAN+U can choose the wrong magnetic order, or give one to a crystal that really has none."], "caution": "Some of these results are doubtful; see the notes after them.", "values": {"conductivity_W_per_m_K": 2.2, "conductivity_by_axis_W_per_m_K": {"a": 2.8, "b": 1.9, "c": 2.0}, "principal_conductivities_W_per_m_K": [1.8, 1.9, 2.8], "isotopically_pure_conductivity_W_per_m_K": 2.2, "conductivity_in_100_nm_grains_W_per_m_K": 1.9, "conductivity_by_axis_within_one_100_nm_grain_W_per_m_K": {"a": 2.4, "b": 1.6, "c": 1.7}, "frequency_below_which_heat_is_carried_in_100_nm_grains_cm-1": {"50%": 71, "90%": 293}, "percent_of_heat_by_the_lowest_three_branches_in_100_nm_grains": 56, "lattice_thermal_diffusivity_mm2_per_s": 0.95, "isochoric_heat_capacity_MJ_per_m3_K": 2.27, "heat_carriers": {"median_free_path_nm": 7.9, "median_speed_km_per_s": 2.8, "median_lifetime_ps": 2.9, "percent_of_heat_capacity_that_carries_half_the_heat": 1.0}, "frequency_below_which_heat_is_carried_cm-1": {"50%": 58, "90%": 252}, "percent_of_heat_by_frequency_cm-1": {"0 to 50": 41, "50 to 100": 28, "100 to 150": 10, "150 to 200": 8, "200 to 250": 4, "250 to 300": 2, "300 to 350": 2, "350 to 400": 1, "400 to 450": 0, "over 450": 5}, "percent_of_heat_by_branch": {"1": 19, "2": 26, "3": 17, "4": 4, "5": 4, "6": 3, "7 to 54": 27}, "modes_that_carry_the_most_heat": [{"branch": 3, "at": "q = (0, 0, 1/7)", "equivalent_wavevectors": 2, "frequency_cm-1": 44, "speed_km_per_s": 5.5, "lifetime_ps": 13, "percent_of_heat": 3.4}, {"branch": 1, "at": "q = (1/9, 0, 0)", "equivalent_wavevectors": 2, "frequency_cm-1": 20, "speed_km_per_s": 3.4, "lifetime_ps": 29, "percent_of_heat": 2.7}, {"branch": 2, "at": "q = (1/9, 0, 0)", "equivalent_wavevectors": 2, "frequency_cm-1": 22, "speed_km_per_s": 3.3, "lifetime_ps": 28, "percent_of_heat": 2.3}, {"branch": 2, "at": "q = (0, 1/7, 0)", "equivalent_wavevectors": 2, "frequency_cm-1": 25, "speed_km_per_s": 3.4, "lifetime_ps": 22, "percent_of_heat": 2.3}, {"branch": 2, "at": "q = (0, 0, 1/7)", "equivalent_wavevectors": 2, "frequency_cm-1": 25, "speed_km_per_s": 3.4, "lifetime_ps": 19, "percent_of_heat": 1.9}, {"branch": 3, "at": "q = (0, 1/7, 0)", "equivalent_wavevectors": 2, "frequency_cm-1": 45, "speed_km_per_s": 5.3, "lifetime_ps": 7.1, "percent_of_heat": 1.8}, {"branch": 3, "at": "q = (1/9, 0, 1/7)", "equivalent_wavevectors": 2, "frequency_cm-1": 54, "speed_km_per_s": 5.7, "lifetime_ps": 6.3, "percent_of_heat": 1.7}, {"branch": 2, "at": "q = (1/9, 0, 1/7)", "equivalent_wavevectors": 2, "frequency_cm-1": 32, "speed_km_per_s": 3.5, "lifetime_ps": 16, "percent_of_heat": 1.7}], "heat_capacity_weighted_anharmonic_linewidth_percent_of_frequency": 3.6, "cubic_forces_at_classical_thermal_displacements_percent_of_harmonic": 17, "four_phonon_percent_of_heat_carrying_phonons_scattering": 29, "tunnelling_percent_of_conductivity": 25}, "structure": {"cell": {"a": 5.759, "b": 6.671, "c": 6.746, "alpha": 84.26, "beta": 74.37, "gamma": 75.23}, "sites": [["Mg", "1a", 0.0012, 0.0007, -0.0016], ["V", "1a", 0.4837, 0.8338, 0.1691], ["V", "1a", 0.4937, 0.3066, 0.2852], ["V", "1a", 0.5095, 0.705, 0.692], ["V", "1a", 0.9873, 0.1231, 0.4793], ["V", "1a", 0.9985, 0.5304, 0.8775], ["O", "1a", 0.0074, 0.3041, 0.9968], ["O", "1a", 0.1409, 0.9596, 0.2599], ["O", "1a", 0.2041, 0.2918, 0.4303], ["O", "1a", 0.3023, 0.541, 0.7409], ["O", "1a", 0.4032, 0.8793, 0.8807], ["O", "1a", 0.4739, 0.5433, 0.1648], ["O", "1a", 0.5274, 0.8135, 0.4586], ["O", "1a", 0.6072, 0.1014, 0.1226], ["O", "1a", 0.6912, 0.2736, 0.4476], ["O", "1a", 0.8071, 0.5593, 0.7059], ["O", "1a", 0.8736, 0.7256, 0.0451], ["O", "1a", 0.993, 0.9945, 0.7006]], "relaxed_in": "r²SCAN+U (U = 1 eV on V)", "starting_structure": "a calculated one from the Materials Project"}, "ground_state": {"method": "r²SCAN+U", "program": "dft", "energy_above_hull_meV_per_atom": 43, "magnetic_order": "ferromagnetic", "kind_of_order_is_decided_in_this_method": false}, "notes_on_the_results": {"notes": ["Those differ slightly, which adds to the error of any difference between the runs, and can by itself fail a check.", "The direction of the lowest principal value lies 43° from the normal to a and c.", "The conductivity would be 38% higher without four-phonon scattering, and unchanged in the relaxation-time approximation.", "Our own correction for the longest sound waves, which phono3py's mesh samples poorly, gives 11% of the conductivity.", "The grains' walls are taken to scatter every phonon. The conductivity in grains includes 0.53 W/(m K) of tunnelling, which was calculated again with the walls' scattering added to the modes' widths. The values by axis within one grain include tunnelling.", "Tunnelling isn't calculated again for the mean values without four-phonon scattering and with one isotope of each element, but is held at 0.53 W/(m K).", "By the fitted force constants, the lowest optical mode at Γ is 77 cm⁻¹, with 57% of its kinetic energy on O (11% on O1 and 11% on O12) and 43% on V (12% on V4 and 11% on V5); and the lowest mode of the waves that double the cell, at q = (1/2, 1/2, 0), is 24 cm⁻¹, with 55% of its kinetic energy on O and 40% on V. Under 40 cm⁻¹ the fit can be off by tens of cm⁻¹, and can hide a weak instability. A mode can be low because its atoms are heavy, so these shares needn't show which atom is held most loosely.", "A separate calculation of its harmonic spectrum, by frozen waves, found no imaginary mode at its own wavevectors.", "The remaining notes are on the crystal's structure and ground state.", "The magnetic order is undecided, since the lowest states are too close to rank with confidence.", "The gap depends on the order: in r²SCAN+U and on the same k-points, another state, with opposed spins and no net moment, has a gap that is 0.06 eV wider."]}, "run_times": {"this_property": ["Drawing of randomly displaced supercells: 6 s on 4 vCPUs (AMD EPYC).", "r²SCAN+U single point, 162 runs (spin-polarised): from 44 s (54 atoms, 2×2×2 k-mesh) to 13 min (90 atoms, 12 k-points) on 4 vCPUs, summing to 9.5 h.", "r²SCAN+U single point, 112 runs (spin-polarised): from 17 s (54 atoms, 2×2×2 k-mesh) to 2.9 min (90 atoms, 18 k-points) on 16 vCPUs, summing to 1.8 h.", "r²SCAN+U single point, 22 runs (spin-polarised): from 5 s (72 atoms, 2×2×2 k-mesh) to 11 s (90 atoms, 4 k-points) on one H100 GPU, summing to 2.2 min.", "r²SCAN+U single point (72 atoms, 12 k-points, spin-polarised): 14 s on one H100 GPU.", "r²SCAN+U single point, 2 runs (spin-polarised): 1.9 min (54 atoms, 9 k-points) and 4.3 min (90 atoms, 2×2×2 k-mesh) on 16 vCPUs (AMD EPYC).", "r²SCAN+U single point (72 atoms, 9 k-points, spin-polarised): 17 min on 4 vCPUs (AMD EPYC 9R45).", "PBEsol+U single point, 5 runs (18 atoms, spin-polarised): from 11 s (24 k-points, light settings) to 61 s (175 k-points) on 4 vCPUs, summing to 2.0 min.", "PBEsol+U single point (18 atoms, 192 k-points, spin-polarised): 25 s on 16 vCPUs (AMD EPYC).", "PBEsol+U search for the lowest filling of the orbitals, 2 runs (18 atoms, 12 k-points, spin-polarised, light settings): 22 s to 1.7 min each on 4 vCPUs.", "PBEsol+U relaxation (18 atoms, 80 k-points, spin-polarised, 9 steps): 88 s on 4 vCPUs (Intel Xeon 6975P-C).", "PBEsol+U single point with band energies (18 atoms, 175 k-points, bands at 297 k-points, spin-polarised): 6 s on one H100 GPU.", "PBEsol+U single point with band energies (18 atoms, 175 k-points, bands at 45 k-points, spin-polarised): 40 s on 16 vCPUs (AMD EPYC).", "PBEsol+U single point with band energies (18 atoms, 175 k-points, bands at 30 k-points, spin-polarised): 77 s on 4 vCPUs (Intel Xeon 6975P-C).", "PBEsol+U DFPT permittivity and Born charges with their ground state (18 atoms, 175 k-points, further k-points of its own for the field's response, spin-polarised): 2.2 min on 16 vCPUs (AMD EPYC).", "phono3py and FourPhonon, phonon Boltzmann transport with three-phonon scattering and randomly sampled four-phonon processes, after a fit of force constants to given forces (18 atoms, 441 three-phonon q-points): 37 min on 32 vCPUs (Intel Xeon).", "Together these used 91 vCPU-hours and 2.5 min of an H100."]}}